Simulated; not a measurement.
{"series": "on bare Al(111): AlL₃ dissociates at its bond to L", "what_changes": "the ligand L", "about": "These values are gathered from the members' own records, and the series may have further members that aren't given here. A pair of members is compared in the methods that have both. The methods disagree on it if two put it in opposite orders, each by more than any stated margin, and it's otherwise too close to tell if one is within that margin. Signs are counted likewise. A percentage is null where the mean size is within the margin. Agreement between methods doesn't show that they're right.", "quantities": [{"quantity": "the barrier from the lowest earlier minimum on the surface to the saddle, in eV", "methods_and_checks": ["Plane-wave PAW DFT on slabs in the DFT code, with no zero-point terms. A learned potential proposed the structures, r²SCAN+rVV10 converged them, and any other method is a single point on those. This sort of step missed our check against measurements. Against 10 barriers from the gas to the dissociation of H₂, CH₄ and NH₃ on elemental metals, derived from experiments, r²SCAN+rVV10 was off by 0.34 eV on average (55% of their mean size), and too low in 9. Of 24 differences over 0.3 eV between those cases, r²SCAN+rVV10 had the right sign in 24, and was off by 0.26 eV (35%) on average. Most of the references are for a rigid face, where ours relaxes. That of H₂ on Ru is on the way in from the gas, where ours is a later saddle. No precursor was checked. RPBE has no dispersion term, so can put a state that dispersion binds, as it does a large adsorbed molecule, far too high. The methods' agreement is therefore also counted without it."], "members": [{"member": "Cl (monomer)", "r²SCAN+rVV10": 0.43, "rev-vdW-DF2": 0.38, "RPBE": 0.35}, {"member": "Me (monomer)", "r²SCAN+rVV10": 0.24, "rev-vdW-DF2": 0.18, "RPBE": 0.19}], "agreement": {"margin": 0.03, "all methods but RPBE": {"on_each_member's_sign": {"agree": 2, "disagree": 0}, "on_each_pair's_order": {"agree": 1, "disagree": 0}}, "all methods": {"on_each_member's_sign": {"agree": 2, "disagree": 0}, "on_each_pair's_order": {"agree": 1, "disagree": 0}}, "rev-vdW-DF2 against r²SCAN+rVV10": {"on_each_member's_sign": {"agree": 2, "disagree": 0}, "on_each_pair's_order": {"agree": 1, "disagree": 0}, "mean_difference": -0.055, "mean_absolute_difference_as_percent_of_the_mean_size": 16.4, "mean_absolute_difference_in_changes_between_members_as_percent_of_their_mean_size": 5.3}, "RPBE against r²SCAN+rVV10": {"on_each_member's_sign": {"agree": 2, "disagree": 0}, "on_each_pair's_order": {"agree": 1, "disagree": 0}, "mean_difference": -0.065, "mean_absolute_difference_as_percent_of_the_mean_size": 19.4, "mean_absolute_difference_in_changes_between_members_as_percent_of_their_mean_size": 15.8}}}, {"quantity": "the largest rise on the whole way from the reactants to the products, any desorption included, in eV", "methods_and_checks": ["Plane-wave PAW DFT on slabs in the DFT code, with no zero-point terms. A learned potential proposed the structures, r²SCAN+rVV10 converged them, and any other method is a single point on those. This sort of step missed our check against measurements. Against 10 barriers from the gas to the dissociation of H₂, CH₄ and NH₃ on elemental metals, derived from experiments, r²SCAN+rVV10 was off by 0.34 eV on average (55% of their mean size), and too low in 9. Of 24 differences over 0.3 eV between those cases, r²SCAN+rVV10 had the right sign in 24, and was off by 0.26 eV (35%) on average. Most of the references are for a rigid face, where ours relaxes. That of H₂ on Ru is on the way in from the gas, where ours is a later saddle. No precursor was checked. RPBE has no dispersion term, so can put a state that dispersion binds, as it does a large adsorbed molecule, far too high. The methods' agreement is therefore also counted without it."], "members": [{"member": "Cl (monomer)", "r²SCAN+rVV10": 0.43, "rev-vdW-DF2": 0.38, "RPBE": 0.35}, {"member": "Me (monomer)", "r²SCAN+rVV10": 0.24, "rev-vdW-DF2": 0.18, "RPBE": 0.35}], "agreement": {"margin": 0.03, "all methods but RPBE": {"on_each_member's_sign": {"agree": 2, "disagree": 0}, "on_each_pair's_order": {"agree": 1, "disagree": 0}}, "all methods": {"on_each_member's_sign": {"agree": 2, "disagree": 0}, "on_each_pair's_order": {"agree": 0, "disagree": 0, "too_close_to_tell": 1}}, "rev-vdW-DF2 against r²SCAN+rVV10": {"on_each_member's_sign": {"agree": 2, "disagree": 0}, "on_each_pair's_order": {"agree": 1, "disagree": 0}, "mean_difference": -0.055, "mean_absolute_difference_as_percent_of_the_mean_size": 16.4, "mean_absolute_difference_in_changes_between_members_as_percent_of_their_mean_size": 5.3}, "RPBE against r²SCAN+rVV10": {"on_each_member's_sign": {"agree": 2, "disagree": 0}, "on_each_pair's_order": {"agree": 0, "disagree": 0, "too_close_to_tell": 1}, "mean_difference": 0.015, "mean_absolute_difference_as_percent_of_the_mean_size": 28.4, "mean_absolute_difference_in_changes_between_members_as_percent_of_their_mean_size": 100.0}}}, {"quantity": "the saddle's energy from the gas, in eV", "methods_and_checks": ["Plane-wave PAW DFT on slabs in the DFT code, with no zero-point terms. A learned potential proposed the structures, r²SCAN+rVV10 converged them, and any other method is a single point on those. This sort of step missed our check against measurements. Against 10 barriers from the gas to the dissociation of H₂, CH₄ and NH₃ on elemental metals, derived from experiments, r²SCAN+rVV10 was off by 0.34 eV on average (55% of their mean size), and too low in 9. Of 24 differences over 0.3 eV between those cases, r²SCAN+rVV10 had the right sign in 24, and was off by 0.26 eV (35%) on average. Most of the references are for a rigid face, where ours relaxes. That of H₂ on Ru is on the way in from the gas, where ours is a later saddle. No precursor was checked. RPBE has no dispersion term, so can put a state that dispersion binds, as it does a large adsorbed molecule, far too high. The methods' agreement is therefore also counted without it."], "members": [{"member": "Cl (monomer)", "r²SCAN+rVV10": -0.77, "rev-vdW-DF2": -0.87, "RPBE": -0.07}, {"member": "Me (monomer)", "r²SCAN+rVV10": -0.44, "rev-vdW-DF2": -0.47, "RPBE": 0.35}], "agreement": {"margin": 0.03, "all methods but RPBE": {"on_each_member's_sign": {"agree": 2, "disagree": 0}, "on_each_pair's_order": {"agree": 1, "disagree": 0}}, "all methods": {"on_each_member's_sign": {"agree": 1, "disagree": 1}, "on_each_pair's_order": {"agree": 1, "disagree": 0}}, "rev-vdW-DF2 against r²SCAN+rVV10": {"on_each_member's_sign": {"agree": 2, "disagree": 0}, "on_each_pair's_order": {"agree": 1, "disagree": 0}, "mean_difference": -0.065, "mean_absolute_difference_as_percent_of_the_mean_size": 10.7, "mean_absolute_difference_in_changes_between_members_as_percent_of_their_mean_size": 21.2}, "RPBE against r²SCAN+rVV10": {"on_each_member's_sign": {"agree": 1, "disagree": 1}, "on_each_pair's_order": {"agree": 1, "disagree": 0}, "mean_difference": 0.745, "mean_absolute_difference_as_percent_of_the_mean_size": 123.1, "mean_absolute_difference_in_changes_between_members_as_percent_of_their_mean_size": 27.3}}}, {"quantity": "the adsorption energy, in eV", "methods_and_checks": ["Plane-wave PAW DFT on slabs in the DFT code, with no zero-point terms. A learned potential proposed the structures, r²SCAN+rVV10 converged them, and any other method is a single point on those. This sort of step missed our check against measurements. Against 10 barriers from the gas to the dissociation of H₂, CH₄ and NH₃ on elemental metals, derived from experiments, r²SCAN+rVV10 was off by 0.34 eV on average (55% of their mean size), and too low in 9. Of 24 differences over 0.3 eV between those cases, r²SCAN+rVV10 had the right sign in 24, and was off by 0.26 eV (35%) on average. Most of the references are for a rigid face, where ours relaxes. That of H₂ on Ru is on the way in from the gas, where ours is a later saddle. No precursor was checked. RPBE has no dispersion term, so can put a state that dispersion binds, as it does a large adsorbed molecule, far too high. The methods' agreement is therefore also counted without it."], "members": [{"member": "Cl (monomer)", "r²SCAN+rVV10": -1.21, "rev-vdW-DF2": -1.24, "RPBE": -0.42}, {"member": "Me (monomer)", "r²SCAN+rVV10": -0.68, "rev-vdW-DF2": -0.65, "RPBE": 0.17}], "agreement": {"margin": 0.03, "all methods but RPBE": {"on_each_member's_sign": {"agree": 2, "disagree": 0}, "on_each_pair's_order": {"agree": 1, "disagree": 0}}, "all methods": {"on_each_member's_sign": {"agree": 1, "disagree": 1}, "on_each_pair's_order": {"agree": 1, "disagree": 0}}, "rev-vdW-DF2 against r²SCAN+rVV10": {"on_each_member's_sign": {"agree": 2, "disagree": 0}, "on_each_pair's_order": {"agree": 1, "disagree": 0}, "mean_difference": 0.0, "mean_absolute_difference_as_percent_of_the_mean_size": 3.2, "mean_absolute_difference_in_changes_between_members_as_percent_of_their_mean_size": 11.3}, "RPBE against r²SCAN+rVV10": {"on_each_member's_sign": {"agree": 1, "disagree": 1}, "on_each_pair's_order": {"agree": 1, "disagree": 0}, "mean_difference": 0.82, "mean_absolute_difference_as_percent_of_the_mean_size": 86.8, "mean_absolute_difference_in_changes_between_members_as_percent_of_their_mean_size": 11.3}}}, {"quantity": "the reaction energy, in eV", "methods_and_checks": ["Plane-wave PAW DFT on slabs in the DFT code, with no zero-point terms. A learned potential proposed the structures, r²SCAN+rVV10 converged them, and any other method is a single point on those. This sort of step missed our check against measurements. Against 10 barriers from the gas to the dissociation of H₂, CH₄ and NH₃ on elemental metals, derived from experiments, r²SCAN+rVV10 was off by 0.34 eV on average (55% of their mean size), and too low in 9. Of 24 differences over 0.3 eV between those cases, r²SCAN+rVV10 had the right sign in 24, and was off by 0.26 eV (35%) on average. Most of the references are for a rigid face, where ours relaxes. That of H₂ on Ru is on the way in from the gas, where ours is a later saddle. No precursor was checked. RPBE has no dispersion term, so can put a state that dispersion binds, as it does a large adsorbed molecule, far too high. The methods' agreement is therefore also counted without it."], "members": [{"member": "Cl (monomer)", "r²SCAN+rVV10": -0.86, "rev-vdW-DF2": -0.96, "RPBE": -0.17}, {"member": "Me (monomer)", "r²SCAN+rVV10": -0.49, "rev-vdW-DF2": -0.53, "RPBE": 0.28}], "agreement": {"margin": 0.03, "all methods but RPBE": {"on_each_member's_sign": {"agree": 2, "disagree": 0}, "on_each_pair's_order": {"agree": 1, "disagree": 0}}, "all methods": {"on_each_member's_sign": {"agree": 1, "disagree": 1}, "on_each_pair's_order": {"agree": 1, "disagree": 0}}, "rev-vdW-DF2 against r²SCAN+rVV10": {"on_each_member's_sign": {"agree": 2, "disagree": 0}, "on_each_pair's_order": {"agree": 1, "disagree": 0}, "mean_difference": -0.07, "mean_absolute_difference_as_percent_of_the_mean_size": 10.4, "mean_absolute_difference_in_changes_between_members_as_percent_of_their_mean_size": 16.2}, "RPBE against r²SCAN+rVV10": {"on_each_member's_sign": {"agree": 1, "disagree": 1}, "on_each_pair's_order": {"agree": 1, "disagree": 0}, "mean_difference": 0.73, "mean_absolute_difference_as_percent_of_the_mean_size": 108.1, "mean_absolute_difference_in_changes_between_members_as_percent_of_their_mean_size": 21.6}}}]}